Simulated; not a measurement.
{"material": "amorphous SiO₂", "defect": "interstitial Cu", "method": "These results are calculated by density functional theory, in the hybrid HSE06 unless a key names another functional. The film is modelled by 6 periodic cells, with no surface, which were chosen from 12 for a low energy, a wide gap and few dangling bonds. First the learned potential PET-MAD-S 1.6 quenched them from the melt at about 80 K/ps, with springs to keep hot anions from pairing. r²SCAN then aged each by keeping whichever of over 100 local disturbances lowered it, and r²SCAN+rVV10 relaxed it to zero stress. Plain r²SCAN then relaxed its atoms once more. Each site is a random hollow of a cell. The film only relaxes about the defect, and isn't melted or annealed with it, so an impurity that was there during growth may be bonded otherwise. The search can move the defect by a bond or more, and to another place at each charge. Our plane-wave PAW DFT code relaxed each charge at fixed volume and spin, first in r²SCAN (500 eV) from distorted starts and from the neighbouring charges' structures, and then in HSE06 (450 eV) from the best of those, at the k-point (¼, ¼, ¼), with Γ too for the band edges. Spin–orbit coupling and zero-point motion are left out. Charged cells have Kumagai and Oba's correction, and vertical levels that of Gake et al., both in our own code, with the film's dielectric constants from perturbation theory in r²SCAN, at Γ in one to three of its cells.", "known_error": "In our tests, mostly on vacancies, H and main-group guests in oxides and nitrides, a site's thermodynamic level in HSE06 moved by 0.05 eV in VASP at the same structures (root mean square), by 0.2 in a cell four times as large, and by 0.2 with 60% more starts, which moved a mean of six sites by 0.1. Most hardly moved, and a few by 1 eV or more. Those starts moved HSE06's vertical levels by 0.4 eV, and formation energies in both HSE06 and r²SCAN by 0.2, apart from two sites in Si₃N₄. Where we compared them, HSE06's gaps of such cells lay from about 1.5 eV under measured ones (SiO₂ and AlN) to about 1 over (Nb₂O₅), so whether a level near an edge is in a real film's gap isn't settled.", "check_against_measurements": "In HSE06, eleven vertical levels in amorphous oxides were 0.9 eV from measured absorption, photoemission and detrapping energies (root mean square), which misses our bar of 0.6, though an absorption also has the attraction that these leave out. The error in a change was 1.2 eV, against 2.1 for predicting none. HSE06's thermodynamic levels in two silicate glasses failed against redox potentials in melts: under 80% of pairs were in order, and changes were worse than predicting none. A melt compensates each charge and these cells don't, and the errors follow the defect's charge, by about 1 eV for each unit.", "warnings": ["Some of these results are doubtful; see the notes after them."], "definitions": "A level is the Fermi level at which two relaxed charges are equal in energy, whatever barrier lies between them. A vertical level keeps the atoms of its first charge, and has no attraction between electron and hole. Each method's edges are its own highest filled and lowest empty levels of the same cell with nothing added. They can be tail states, and they and the film's own traps can lie on the miscoordinated atoms that a fast quench leaves. U is the level at which a charge gains an electron less that at which it loses one. It is given only at sites where every carrier is on or beside the defect, and the spin on the Cu changes in both steps with no bond between anions made or broken, so its mean needn't be the difference of the mean levels. A carrier counts as spread if under about half of it lies in a sphere of 15 atoms' volume. So small a cell can't hold a shallow, hydrogen-like state. A state with no unpaired electron is spin-restricted. Each method has its own state of each charge, which is the lowest that it found, except that one with a spread carrier has to be 0.7 eV lower to count, and one with a carrier trapped elsewhere 0.5 eV. Charges that weren't tried can be lower, as the film itself can trap further carriers. A bond is any contact within 0.45 Å of the covalent radii's sum that no third atom bridges at over 80°. Formation energies have the Fermi level at the method's own valence edge, and exchange atoms with fcc Cu. They leave out what the glass itself gained, where undoing the defect shows a gain. If the Cu held all the change, its formal valence would be the charge. An atom's spin or share is that in its Voronoi cell.", "charges_tried": ["+2", "+1", "0", "−1"], "charges_left_out_as_too_large_for_the_cell": ["+3"], "site": "5 of 6", "place_angstrom": [8.97, 8.08, 4.3], "the_host_cells_atoms_by_number_of_bonds_in_r2scan": {"O": {"2": 72}, "Si": {"4": 36}}, "structure_before_relaxing_made_from_the_r2scan_host": {"lattice_angstrom": [[11.877, -0.06, -0.297], [-0.068, 11.385, -0.465], [-0.317, -0.476, 11.243]], "positions_angstrom": {"O1": [5.76, 6.25, 10.24], "O2": [6.48, -0.36, 7.38], "O3": [9.84, 4.15, 0.96], "O4": [4.8, 6.81, 7.69], "O5": [5.25, 3.54, -0.12], "O6": [11.4, 9.49, 7.95], "O7": [1.22, 1.02, 10.57], "O8": [0.94, 4.47, 8.99], "O9": [3.06, 2.71, 9.34], "O10": [4.76, 6.53, 3.7], "O11": [6.75, 5.13, 1.15], "O12": [8.39, 1.08, 6.36], "O13": [3.46, 5.29, 9.33], "O14": [11.2, 0.19, 5.59], "O15": [4.84, 10.05, 8.8], "O16": [8.43, 9.53, -0.23], "O17": [0.31, 7.93, 6.27], "O18": [10.52, 5.15, 7.31], "O19": [1.69, 4.62, 3.09], "O20": [1.73, 10.85, 5.32], "O21": [11.64, 9.66, 3.37], "O22": [7.74, 4.56, 10.16], "O23": [7.79, 10.16, 4.8], "O24": [3.38, 1.71, 6.04], "O25": [1.14, 8.69, 1.66], "O26": [3.09, -0.08, 7.99], "O27": [7.16, 10.96, 9.42], "O28": [11.54, 10.78, 1.01], "O29": [11.13, 3.67, 3.34], "O30": [5.88, 9.14, 3.41], "O31": [1.48, 3.14, 5.09], "O32": [8.21, 7.13, 0.59], "O33": [2.55, 6.49, 1.58], "O34": [5.38, 1.32, 9.15], "O35": [4.0, 4.14, 4.92], "O36": [0.9, 0.68, 3.74], "O37": [10.39, 8.42, 1.27], "O38": [9.08, 2.22, 2.79], "O39": [0.43, 2.06, 1.6], "O40": [10.5, 5.2, 9.89], "O41": [5.85, 4.47, 8.34], "O42": [8.43, 3.48, 5.41], "O43": [0.14, 6.98, 8.76], "O44": [8.76, 6.06, 5.4], "O45": [2.18, 11.55, 1.0], "O46": [9.72, 10.61, 9.69], "O47": [0.37, 5.49, 5.24], "O48": [2.37, 10.06, 9.78], "O49": [11.27, 2.87, 10.47], "O50": [2.61, 6.65, 6.09], "O51": [4.87, 4.12, 2.52], "O52": [2.78, 4.05, 7.15], "O53": [8.74, 4.79, 3.16], "O54": [9.83, 7.63, 7.18], "O55": [2.08, 3.88, 0.6], "O56": [8.58, 0.67, 0.89], "O57": [3.46, 8.61, 2.96], "O58": [8.94, 10.24, 7.17], "O59": [8.21, 9.15, 2.38], "O60": [2.93, 8.65, 7.65], "O61": [7.23, 0.16, 3.11], "O62": [4.5, 8.36, 5.51], "O63": [6.49, 4.88, 4.53], "O64": [12.04, 5.45, 0.88], "O65": [10.86, 0.6, 8.24], "O66": [10.53, 2.55, 6.63], "O67": [8.22, 3.13, 7.99], "O68": [8.02, 5.79, 7.86], "O69": [1.38, 7.4, 3.87], "O70": [1.12, 1.52, 7.31], "O71": [4.06, 1.26, -0.15], "O72": [6.72, 2.42, 1.75], "Si73": [2.38, 0.64, 6.76], "Si74": [1.17, 6.89, 5.38], "Si75": [8.08, 4.83, 4.62], "Si76": [5.0, 4.93, 3.92], "Si77": [8.91, 2.57, 6.63], "Si78": [0.38, 11.02, 4.43], "Si79": [1.68, 5.13, 1.58], "Si80": [2.34, -0.01, 11.17], "Si81": [4.96, 5.73, 8.9], "Si82": [11.41, 1.22, 6.86], "Si83": [0.97, 2.71, 0.21], "Si84": [2.16, 7.78, 2.51], "Si85": [0.64, 4.23, 4.26], "Si86": [2.52, 4.12, 8.73], "Si87": [3.27, 9.99, 8.44], "Si88": [7.87, 1.35, 2.16], "Si89": [11.62, 9.34, 1.76], "Si90": [11.41, 7.98, 7.39], "Si91": [5.91, 3.77, 1.33], "Si92": [10.19, 10.55, 8.15], "Si93": [8.62, 11.03, -0.79], "Si94": [7.47, 4.44, 8.57], "Si95": [5.99, -0.18, 8.91], "Si96": [4.7, 8.15, 3.91], "Si97": [9.28, 6.15, 6.92], "Si98": [3.75, 7.59, 6.74], "Si99": [-0.37, 5.43, 8.9], "Si100": [9.73, 3.69, 2.53], "Si101": [0.83, 0.6, 2.14], "Si102": [4.27, 1.99, 10.14], "Si103": [7.25, 6.03, -0.09], "Si104": [7.87, 10.96, 6.2], "Si105": [8.8, 8.56, 1.0], "Si106": [10.65, 4.21, 11.17], "Si107": [7.23, 10.04, 3.3], "Si108": [2.95, 3.27, 5.77], "Cu109": [8.97, 8.08, 4.3]}}, "gap_in_hse06_ev": 7.45, "gap_in_r2scan_ev": 6.3, "levels": [{"charges": "+2/+1", "above_valence_edge_in_hse06_ev": 0.72, "below_conduction_edge_in_hse06_ev": 6.73, "above_valence_edge_in_r2scan_ev": -0.07}, {"charges": "+1/0", "above_valence_edge_in_hse06_ev": 5.69, "below_conduction_edge_in_hse06_ev": 1.76, "above_valence_edge_in_r2scan_ev": 4.69}, {"charges": "0/−1", "above_valence_edge_in_hse06_ev": 5.3, "below_conduction_edge_in_hse06_ev": 2.15, "above_valence_edge_in_r2scan_ev": 4.3}, {"charges": "+1/−1", "above_valence_edge_in_hse06_ev": 5.5, "below_conduction_edge_in_hse06_ev": 1.95, "above_valence_edge_in_r2scan_ev": 4.49}], "vertical_levels": [{"from_charge": "+2", "to_charge": "+1", "above_valence_edge_in_hse06_ev": 2.13, "below_conduction_edge_in_hse06_ev": 5.31}, {"from_charge": "+1", "to_charge": "+2", "above_valence_edge_in_hse06_ev": -0.69, "below_conduction_edge_in_hse06_ev": 8.14, "notes_on_hse06": ["Here it lies within the valence band."]}, {"from_charge": "+1", "to_charge": "0", "above_valence_edge_in_hse06_ev": 7.02, "below_conduction_edge_in_hse06_ev": 0.43}, {"from_charge": "0", "to_charge": "+1", "above_valence_edge_in_hse06_ev": 4.06, "below_conduction_edge_in_hse06_ev": 3.39}, {"from_charge": "0", "to_charge": "−1", "above_valence_edge_in_hse06_ev": 7.65, "below_conduction_edge_in_hse06_ev": -0.2, "notes_on_hse06": ["Here it lies within the conduction band."]}, {"from_charge": "−1", "to_charge": "0", "above_valence_edge_in_hse06_ev": 3.85, "below_conduction_edge_in_hse06_ev": 3.6}], "u_by_charge_in_hse06_ev": {"+1": 4.97, "0": -0.39}, "states_in_hse06": [{"charge": "+2", "unpaired_electrons": 1, "carriers": "on or beside the defect", "lowest_of_the_charges_tried_at_fermi_levels": "below 0.72 eV", "formation_energy_in_r2scan_ev": -0.92, "correction_included_in_hse06_ev": 2.12, "bonds_of_the_added_Cu": "O at 1.89, O at 1.97, O at 1.98, O at 2.37 Å", "atoms_with_most_spin": [{"atom": "Cu109", "spin": 0.76}], "unpaired_electrons_tried_in_either_method": [1], "starts": {"HSE06": 1, "r²SCAN": 13}, "largest_force_ev_per_angstrom": 0.057, "relaxed_positions_of_atoms_that_moved_over_0.15_angstrom": {"O12": [8.36, 1.2, 6.19], "O42": [8.58, 3.8, 5.56], "O44": [8.67, 6.33, 5.38], "O53": [8.85, 4.91, 3.19], "O58": [8.96, 10.23, 7.02], "Si75": [8.09, 4.98, 4.58], "Si104": [7.83, 11.13, 6.15], "Cu109": [8.86, 8.65, 5.82]}}, {"charge": "+1", "unpaired_electrons": 0, "carriers": "on or beside the defect", "lowest_of_the_charges_tried_at_fermi_levels": "above 0.72 eV and below 5.50 eV", "formation_energy_in_r2scan_ev": -0.99, "correction_included_in_hse06_ev": 0.61, "bonds_of_the_added_Cu": "O at 1.99, O at 1.99 Å", "unpaired_electrons_tried_in_either_method": [0, 2], "starts": {"HSE06": 2, "r²SCAN": 14}, "largest_force_ev_per_angstrom": 0.041, "relaxed_positions_of_atoms_that_moved_over_0.15_angstrom": {"O12": [8.35, 1.11, 6.2], "O42": [8.52, 3.64, 5.5], "O44": [8.71, 6.21, 5.39], "Cu109": [8.45, 8.17, 5.14]}}, {"charge": "0", "unpaired_electrons": 1, "carriers": "on or beside the defect", "formation_energy_in_r2scan_ev": 3.7, "bonds_of_the_added_Cu": "O at 2.40 Å", "atoms_with_most_spin": [{"atom": "Cu109", "spin": 0.64}], "unpaired_electrons_tried_in_either_method": [1], "starts": {"HSE06": 2, "r²SCAN": 20}, "largest_force_ev_per_angstrom": 0.013, "relaxed_positions_of_atoms_that_moved_over_0.15_angstrom": {"O37": [10.38, 8.56, 1.09], "Cu109": [10.0, 7.2, 3.76]}}, {"charge": "−1", "unpaired_electrons": 0, "carriers": "on or beside the defect", "lowest_of_the_charges_tried_at_fermi_levels": "above 5.50 eV", "formation_energy_in_r2scan_ev": 7.99, "correction_included_in_hse06_ev": 0.25, "bonds_of_the_added_Cu": "O at 2.15, Si at 2.27 Å", "other_minima": [{"uncorrected_energy_over_this_in_hse06_ev": 0.78, "unpaired_electrons": 0}], "unpaired_electrons_tried_in_either_method": [0], "starts": {"HSE06": 2, "r²SCAN": 31}, "largest_force_ev_per_angstrom": 0.025, "relaxed_positions_of_atoms_that_moved_over_0.15_angstrom": {"O10": [4.37, 6.3, 3.97], "O12": [8.36, 1.17, 6.51], "O20": [1.62, 10.71, 5.45], "O22": [7.73, 4.7, 10.21], "O23": [7.85, 10.35, 4.76], "O24": [3.29, 1.52, 6.04], "O25": [1.19, 8.59, 1.79], "O28": [11.65, 10.68, 1.05], "O30": [5.6, 9.78, 3.5], "O32": [8.11, 7.25, 0.64], "O35": [4.01, 3.76, 4.84], "O36": [0.97, 0.57, 3.81], "O44": [8.55, 6.1, 5.39], "O50": [2.6, 6.59, 6.26], "O52": [2.8, 3.91, 7.1], "O54": [9.83, 7.66, 7.02], "O57": [3.74, 8.43, 2.84], "O59": [8.03, 9.31, 2.38], "O61": [7.27, 0.39, 3.1], "O62": [4.37, 8.44, 5.49], "O63": [6.4, 4.65, 4.44], "O67": [8.28, 3.25, 8.06], "O69": [1.57, 7.38, 3.94], "O72": [6.79, 2.56, 1.64], "Si73": [2.31, 0.51, 6.83], "Si76": [4.85, 4.8, 3.92], "Si84": [2.36, 7.71, 2.56], "Si96": [5.02, 8.14, 3.94], "Si105": [8.72, 8.67, 1.08], "Si107": [7.09, 10.28, 3.31], "Si108": [2.9, 3.07, 5.74], "Cu109": [7.1, 7.39, 4.45]}}], "notes_on_the_results": {"warnings": ["HSE06 often shares a hole between two O in silica, as at five of our six sites of Al there, where spin resonance finds it on one."]}}